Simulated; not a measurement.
{"series": "Splitting the dimer of M(NH2)3, in the gas", "what_changes": "the central atom, M", "about": "These values are gathered from the members' own records, and the series may have further members that aren't given here. A pair of members is compared in the methods that have both. The methods disagree on it if two put it in opposite orders, each by more than any stated margin, and it's otherwise too close to tell if one is within that margin. Signs are counted likewise. A percentage is null where the mean size is within the margin. Agreement between methods doesn't show that they're right.", "quantities": [{"quantity": "the reaction's enthalpy at 298 K, in kJ/mol", "methods_and_checks": ["Single points, in Gaussian bases, on PBE0-D3(BJ) structures, with shared vibrational and spin–orbit terms. CCSD(T) is in a triple-zeta basis, with MP2's correction to quadruple zeta. A member may never have been made. The check that follows covers only the members that are marked as within it. On 20 measured enthalpies of splitting dimers (halides of Li, Na, K, Al, Ga, In, Sn and Fe, and Al2Me6), ωB97M-V is off by a mean of 5 kJ/mol (3.1%), and passes the marks that were set beforehand."], "members": [{"member": "Sc(NH2)3", "note": "The dimer is bridged by 2 NH2. ωB97M-V's reaction energy is 26 kJ/mol below CCSD(T)'s 281 (both electronic), so the main value is unsure.", "ωB97M-V": 249.4, "PBE0-D3(BJ)": 249.8, "r²SCAN-D4": 245.1, "ωB97M(2)": 261.3, "CCSD(T)": 275.3}, {"member": "Y(NH2)3", "note": "The dimer is bridged by 4 NH2.", "ωB97M-V": 273.2, "PBE0-D3(BJ)": 258.0, "r²SCAN-D4": 261.8, "ωB97M(2)": 283.7, "CCSD(T)": 292.2}, {"member": "La(NH2)3", "note": "The dimer is bridged by 4 NH2.", "ωB97M-V": 235.9, "PBE0-D3(BJ)": 215.0, "r²SCAN-D4": 216.7, "ωB97M(2)": 247.7, "CCSD(T)": 251.2}, {"member": "Lu(NH2)3", "note": "The dimer is bridged by 4 NH2.", "ωB97M-V": 285.2, "PBE0-D3(BJ)": 272.0, "r²SCAN-D4": 278.7, "ωB97M(2)": 297.1, "CCSD(T)": 296.3}, {"member": "B(NH2)3", "note": "The lowest dimer found is a loose pair, with no bonded bridge.", "ωB97M-V": 14.0, "PBE0-D3(BJ)": 16.9, "r²SCAN-D4": 16.1, "ωB97M(2)": 14.2, "CCSD(T)": 15.4}, {"member": "Al(NH2)3", "note": "The dimer is bridged by 2 NH2. In PBE0-D3(BJ), Al(NH2)3 keeps 1 stray imaginary mode, of up to 87i cm⁻¹, which pushing the atoms that way didn't remove.", "ωB97M-V": 210.9, "PBE0-D3(BJ)": 218.9, "r²SCAN-D4": 217.0, "ωB97M(2)": 211.5, "CCSD(T)": 213.1}, {"member": "Ga(NH2)3", "note": "The dimer is bridged by 2 NH2.", "ωB97M-V": 156.4, "PBE0-D3(BJ)": 159.7, "r²SCAN-D4": 163.3, "ωB97M(2)": 160.6, "CCSD(T)": 164.2}, {"member": "In(NH2)3", "note": "The dimer is bridged by 2 NH2.", "ωB97M-V": 192.1, "PBE0-D3(BJ)": 188.5, "r²SCAN-D4": 192.8, "ωB97M(2)": 195.1, "CCSD(T)": 195.5}], "agreement": {"margin": 4.0, "all methods": {"on_each_member's_sign": {"agree": 8, "disagree": 0}, "on_each_pair's_order": {"agree": 27, "disagree": 0, "too_close_to_tell": 1}}, "PBE0-D3(BJ) against ωB97M-V": {"on_each_member's_sign": {"agree": 8, "disagree": 0}, "on_each_pair's_order": {"agree": 27, "disagree": 0, "too_close_to_tell": 1}, "mean_difference": -4.79, "mean_absolute_difference_as_percent_of_the_mean_size": 4.2, "mean_absolute_difference_in_changes_between_members_as_percent_of_their_mean_size": 13.0}, "r²SCAN-D4 against ωB97M-V": {"on_each_member's_sign": {"agree": 8, "disagree": 0}, "on_each_pair's_order": {"agree": 27, "disagree": 0, "too_close_to_tell": 1}, "mean_difference": -3.2, "mean_absolute_difference_as_percent_of_the_mean_size": 3.5, "mean_absolute_difference_in_changes_between_members_as_percent_of_their_mean_size": 11.2}, "ωB97M(2) against ωB97M-V": {"on_each_member's_sign": {"agree": 8, "disagree": 0}, "on_each_pair's_order": {"agree": 28, "disagree": 0}, "mean_difference": 6.76, "mean_absolute_difference_as_percent_of_the_mean_size": 3.3, "mean_absolute_difference_in_changes_between_members_as_percent_of_their_mean_size": 6.4}, "CCSD(T) against ωB97M-V": {"on_each_member's_sign": {"agree": 8, "disagree": 0}, "on_each_pair's_order": {"agree": 28, "disagree": 0}, "mean_difference": 10.8, "mean_absolute_difference_as_percent_of_the_mean_size": 5.3, "mean_absolute_difference_in_changes_between_members_as_percent_of_their_mean_size": 11.0}}}]}